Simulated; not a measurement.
{"title": "Selective deposition: binding and first reactions of tBuCOOH [pivalic acid] on bare TiN(100)", "notation": "A star marks what is bound to the surface.", "series": [{"series": "Selective deposition: tBuCOOH [pivalic acid] on each surface", "what_changes": "the surface"}, {"series": "Selective deposition: each inhibitor on bare TiN(100)", "what_changes": "the inhibitor"}], "method": {"slab": "The slab was cut from the bulk crystal, with 4 atomic layers. The lowest 2 are held at the bulk's places. For this record DFT relaxed all but the 52 held atoms of the slab's 104 (Ti₅₂N₅₂), in a periodic cell of 10.77 by 10.77 Å at 90° (1.16 nm²) that is 27.5 Å high.", "dft": "Plane-wave PAW DFT, with a cutoff of 540 eV (around which the plane waves fade out), a 3×3 mesh of k-points centred on Γ, Gaussian smearing of 0.2 eV and a dipole correction. Each gas is one molecule in a box, at the same cutoff. Structures were converged on r²SCAN+rVV10's own forces, to 0.03 eV/Å unless a doubt says otherwise, by our optimiser, in which a learned potential only chooses the next point. Each energy is then a single point with a search for lower electronic states, magnetic ones included. The values in optB88-vdW, rev-vdW-DF2 and RPBE are such single points on r²SCAN+rVV10's structures, and not those methods' own minima or saddles. RPBE has no dispersion term, so can put a state that dispersion binds, as it does a large adsorbed molecule, far too high.", "search_for_poses": "Poses of the whole molecule were proposed by the learned potential PET-MAD-S 1.6.0 and another learned potential, from 240 starts and by brief heating. DFT relaxed 9 of the lowest. The bound state is the lowest that stayed whole, of those and of the reactions' own starts, and a lower one may exist.", "search_for_reactions": "The sorts of reaction were chosen by rule, from the molecule's groups and the face's sites. Each was searched with the potential PET-MAD (PET-MAD-S 1.6, learned from r²SCAN without spin), with D3(BJ) added, from many docked starts at a few sites of each kind and from the lowest poses, by climbing from half-made bonds and by driving them. DFT followed the likeliest paths of the likeliest sorts, going by their tops and by how firmly their products are held. A product is its own path's, and a lower one may lie at another site. No barrier was searched for between the gas, the bound state and a path's own start. A lower path, or another reaction altogether, may exist.", "warnings": "The optimiser's points go through the program's interface for dynamics, which can warn of a trajectory's energy whenever the search jumps to an unrelated structure. A real change of electronic state at a given structure shows against its single point, and is then listed as a doubt.", "states": "All of these are r²SCAN+rVV10's, unless a key names another method. An atom's number is its place in the cell, and a bonded neighbour is any atom within about 1.3 times the sum of the covalent radii, which at a saddle can be a mere contact. Energies count from the surface before the step, with any arriving gas far away. An imaginary wavenumber is from DFT's curvature along a direction that the optimiser's model gave, so its size is a lower limit. Where a molecule has no bound empty level, its LUMO is a state of its box. A d band's centre is taken from 10 eV below the Fermi level to 5 eV above. The dipole is the whole cell's, and is positive where its positive end is on top. Positions are those of the molecule and the atoms that hold it, with the vacuum along +z."}, "known_errors": ["This method's transition states missed our check against measurements: r²SCAN+rVV10 put 18 of 19, mostly of small molecules on silicon and metals, lower against the gas than experiments do, and was off by 0.38 eV on average (76% of their mean size, or 3.7 decades in a rate at 250 °C), and rev-vdW-DF2 by 0.30 eV (59%). A second check judged r²SCAN+rVV10's mean errors by pass marks that we fixed beforehand. Its measurements are mostly of small molecules, and its desorptions mostly of weakly bound ones, near 200 K. The 55 free-energy barriers to desorption from metals were 22% off, mostly too high, which passes, but is no better than guessing one value for all (rev-vdW-DF2 was 30% off, mostly too low, and misses). Without Au and Ag r²SCAN+rVV10's error is 32%, which would miss. The 31 on bare oxides and graphite were 18% off, which passes (rev-vdW-DF2 was 29% off, and misses). The 20 prefactors of desorption were 1.5 decades off, mostly too high, which only just passes, but is no better than guessing one value for all. The 16 free-energy barriers to a first reaction on metals were 26% off, mostly too low, which misses (rev-vdW-DF2 was 26% off, mostly too low, and misses). The 14 free-energy barriers to a layer's decomposition on metals were 51% off, mostly too high, which misses, and is no better than guessing one value for all (rev-vdW-DF2 was 50% off, and misses). The worst was four times too high, in a perfect layer that left its fragments no free site, and 3 more layers gave no value. The 10 chances that a precursor reacts at a collision were 4.2 decades off, too high in 8, which misses, and is no better than guessing one value for all (rev-vdW-DF2 was 4.0 decades off, too high in 8, and misses). About half of those references are our estimates from the dose that saturates a face, whereas the calculation is for its best site. The 12 chances that H₂ or CH₄ reacts at a collision with a metal were 1.6 decades off, too high in 12, which passes (rev-vdW-DF2 was 1.0 decades off, too high in 10, and passes). The 43 full layers' densities were 27% off, which misses. On metals the outcome was right for 42 of 43 molecules that react on heating, and 18 of 27 that leave whole, which misses. Another 5 of its slowest cases hadn't ended. No rate was checked for a precursor of Mo, Ru or Hf, on a native oxide, or for any precursor on a layer.", "In r²SCAN+rVV10, 39 bound states moved by 0.02 eV on average (1% of the binding), and by 0.2 eV at most. The tops of 34 fastest reactions moved by 0.11 eV (11% of the barrier): four were lower by 0.1 to 0.5 eV, and three were higher, the worst by 0.8 and 1.2 eV. Once a slower reaction's top fell by 0.5 eV, which made it the fastest. Both searches share their potentials and their rules for sites, so they can miss the same path.", "Outside the rates, energies are electronic ones, extrapolated to no smearing, with no zero-point, thermal or entropy terms and no spin–orbit coupling. They hold for this slab and coverage, and the slab's size wasn't varied for this case.", "The face is one ideal slab, without steps, defects or impurities other than any that its description names, and it carries one such molecule in each cell.", "These are calculated steps on ideal slabs, and no forecast of whether or where a film grows, even where the methods agree. A rule that we built on such steps called 22 of 50 published cases of selective deposition rightly (44%), where always saying “no selectivity” gets 25."], "binding": {"value": {"quantity": "adsorption energy, which is negative where it binds. With its sign turned it's the barrier to desorption, if none lies in the way of adsorption", "eV": {"r²SCAN+rVV10": -1.33, "optB88-vdW": -1.25, "rev-vdW-DF2": -1.13, "RPBE": -0.17}, "agreement": "The slab's 3 methods with dispersion agree on the sign, and span 0.20 eV, or 15% of r²SCAN+rVV10's value. RPBE, without dispersion, has the same sign as r²SCAN+rVV10."}, "relaxed_poses_above_the_lowest_in_r²SCAN+rVV10_eV": "0.00 (it reacted), 0.00 (it reacted), 0.00 (it reacted), 0.00 (it reacted), 0.00 (it reacted), 0.00 (it reacted), 0.00 (it reacted), 0.68, 0.71 (it reacted). These are the relaxations' own energies, before any search for a lower magnetic state.", "held_by": "1 bond between its O and the face's Ti and 1 hydrogen bond between its H and the face's N", "shortest_distances_Å": {"its O to the face's Ti": 2.18, "its H to the face's N": 1.53}, "its_most_stretched_bond": "O–H, by 11%", "states": {"the surface alone": {"bonded_neighbours_Å": {"Ti80": "N67 2.00, N92 2.12, N102 2.12, N93 2.12, N94 2.12", "N92": "Ti80 2.12, Ti83 2.12, Ti84 2.12, Ti79 2.12, Ti58 2.16"}, "bader_charges_e": {"Ti80": 1.84, "N92": -1.78}, "work_function_eV": 2.79, "d_band_centres_from_the_fermi_level_eV": {"Ti80": 0.6}, "dipole_e_Å": -0.14}, "the free molecule": {"bonded_neighbours_Å": {"O110": "C109 1.20", "H121": "O111 0.97"}, "bader_charges_e": {"O110": -1.23, "H121": 0.59}, "homo_lumo_gap_eV": {"r²SCAN+rVV10": 5.91}}, "the bound molecule": {"bonded_neighbours_Å": {"Ti80": "N67 2.09, N94 2.09, N93 2.11, N102 2.15, N92 2.17, O110 2.18", "N92": "Ti83 2.14, Ti84 2.15, Ti58 2.17, Ti79 2.17, Ti80 2.17", "O110": "C109 1.24, Ti80 2.18", "H121": "O111 1.07"}, "bader_charges_e": {"Ti80": 1.91, "N92": -1.8, "O110": -1.27, "H121": 0.59, "sum over the atoms from the gas": -0.13}, "work_function_eV": 2.45, "dipole_e_Å": 0.07}}, "vibrations": {"method": "r²SCAN+rVV10, harmonic, with imaginary wavenumbers written as negative", "moving_atoms": "C5H10NO2", "zero_point_energy_less_the_reactants_eV": -0.04, "wavenumbers_per_cm": [3121, 3110, 3102, 3096, 3095, 3079, 3027, 3023, 3003, 1923, 1627, 1514, 1493, 1490, 1478, 1475, 1464, 1435, 1415, 1387, 1376, 1326, 1247, 1226, 1215, 1090, 1048, 1035, 963, 951, 940, 879, 777, 770, 594, 538, 484, 476, 407, 386, 375, 359, 302, 286, 273, 249, 207, 171, 139, 99, 74, 43, 27, 8]}, "positions_Å": "Ti58 11.18 8.71 10.26; N67 10.77 10.77 10.25; Ti79 9.07 8.28 12.23; Ti80 10.78 10.82 12.33; Ti83 11.61 6.59 12.23; Ti84 13.29 9.11 12.24; N92 11.19 8.68 12.43; N93 12.86 11.19 12.38; N94 10.35 12.86 12.37; N102 8.68 10.35 12.36; C105 9.64 9.16 17.52; C106 9.31 10.19 16.44; C107 9.57 11.61 16.95; C108 7.84 10.04 16.01; C109 10.13 9.94 15.19; O110 10.57 10.86 14.50; O111 10.26 8.68 14.85; H112 10.69 9.22 17.81; H113 9.44 8.15 17.18; H114 9.04 9.35 18.41; H115 8.94 11.80 17.82; H116 10.61 11.75 17.23; H117 9.33 12.35 16.18; H118 7.64 9.04 15.63; H119 7.20 10.22 16.88; H120 7.58 10.77 15.24; H121 10.77 8.66 13.90"}, "reactions": [{"sort": "scission of its O–H bond at the face's N", "equation": "tBuCOOH → O₂CtBu* + H*, by O–H scission, with the H going to the face's N", "reacting_bonds": {"where_the_path's_search_began": "with the molecule's H brought to an N atom bonded to five Ti, and its O to a Ti atom bonded to five N", "bonds_to_form": ["H121–N92"], "bonds_to_break": ["O111–H121"], "pairs_that_the_search_drew_together": ["O111–Ti80"]}, "outcome": "No barrier was found along this path. DFT followed it downhill to the reacted state. It starts 0.37 eV below the reactants apart, with the gas's nearest atom 3.0 Å from one of the surface's.", "doubts": ["Some of these results are doubtful; see the notes after them."], "values": [{"quantity": "reaction energy with all the products on the surface, from the reactants apart", "eV": {"r²SCAN+rVV10": -2.02, "optB88-vdW": -1.86, "rev-vdW-DF2": -1.69, "RPBE": -0.57}, "agreement": "The slab's 3 methods with dispersion agree on the sign, and span 0.33 eV, or 16% of r²SCAN+rVV10's value. RPBE, without dispersion, has the same sign as r²SCAN+rVV10."}], "states": [{"state": "the path's start", "is": "no minimum, but the point from which DFT's free relaxation began, as the potential's search placed it", "energy_eV": -0.37, "lengths_Å": {"H121–N92": 2.98, "O111–H121": 0.97, "O111–Ti80": 4.44}}, {"state": "the path's end", "is": "a minimum", "energy_eV": -2.02, "lengths_Å": {"H121–N92": 1.02, "O111–H121": 2.16, "O111–Ti80": 3.4}, "bonded_neighbours_Å": {"Ti80": "N94 2.02, N67 2.09, N93 2.12, N102 2.14, N92 2.26, O110 2.14", "N92": "H121 1.02, Ti84 2.18, Ti83 2.19, Ti58 2.22, Ti80 2.26, Ti79 2.27", "O111": "C109 1.27, Ti79 2.12", "H121": "N92 1.02"}, "bader_charges_e": {"Ti80": 1.94, "N92": -1.69, "O111": -1.29, "H121": 0.39, "sum over the atoms from the gas": -0.39}, "work_function_eV": 2.76, "dipole_e_Å": -0.14, "other_bonds_since_the_reactants": "Ti79–O111 and Ti80–O110 formed"}], "positions_Å": {"the path's end": "Ti58 0.41 -2.07 10.22; N67 0.00 0.00 10.27; Ti79 -1.76 -2.49 12.36; Ti80 -0.02 0.10 12.36; Ti83 0.85 -4.25 12.22; Ti84 2.59 -1.65 12.22; N92 0.47 -2.11 12.43; N93 2.08 0.41 12.39; N94 -0.42 2.08 12.40; N102 -2.10 -0.39 12.30; C105 -1.74 -1.76 17.27; C106 -1.87 -0.62 16.26; C107 -1.29 0.67 16.82; C108 -3.36 -0.41 15.90; C109 -1.19 -1.01 14.95; O110 -0.34 -0.22 14.44; O111 -1.55 -2.11 14.43; H112 -0.70 -1.93 17.53; H113 -2.15 -2.69 16.86; H114 -2.29 -1.51 18.18; H115 -1.80 0.94 17.75; H116 -0.22 0.56 17.04; H117 -1.39 1.49 16.11; H118 -3.79 -1.33 15.50; H119 -3.92 -0.13 16.80; H120 -3.48 0.39 15.16; H121 0.38 -2.06 13.45"}, "notes_on_the_results": {"doubts": ["The program warned of the electronic state or energy of the path's start (density in vacuum)."]}}], "other_sorts_that_were_searched": [{"sort": "scission of its O–H bond on the face's metal atoms", "equation": "tBuCOOH → O₂CtBu* + H*, by O–H scission, on the face's metal atoms", "outcome": "The potential found no path."}, {"sort": "scission of one of its C–H bonds on the face's metal atoms", "equation": "tBuCOOH → C₅H₉O₂* + H*, by C–H scission, on the face's metal atoms", "outcome": "The potential ranked it behind those above, so DFT didn't follow it."}, {"sort": "scission of one of its C–H bonds at the face's N", "equation": "tBuCOOH → C₅H₉O₂* + H*, by C–H scission, with the H going to the face's N", "outcome": "The potential ranked it behind those above, so DFT didn't follow it."}], "rates": {"about": "Rates are by transition-state theory, from each named method's energies on r²SCAN+rVV10's structures, with a value for each temperature. The spread is the range of the methods' logarithms. rev-vdW-DF2 and optB88-vdW are close kin, so their agreement shows little. Gases are ideal, with their translation, rigid rotation, symmetry number and spin. Calculated vibrations are r²SCAN+rVV10's harmonic ones, of the whole molecule and of the surface's light atoms that it engages. A small imaginary one counts as real, and any under 50 cm⁻¹ is raised to that. Every site is taken to cover 0.2 nm², to match the calculated one, to ignore its neighbours and to trap each molecule that strikes it while it's empty. Desorption follows from that by detailed balance. “At once” marks a constant over kT/h, about 10¹³ s⁻¹, where this theory fails and no spread is given. A reaction's rate is how fast an unreacted site is converted for good, if that were its only reaction. A product can fall back until its by-product leaves, or until a further step uses it up, which is assumed to take a second. Only the time that a site spends unreacted is counted, so a rate can exceed that step's. A reaction with no barrier, whose product lies below the bound molecule, is taken straight from the gas, with no wait as that molecule, so its rate is an upper limit. The rate includes the wait for a molecule, so it can't exceed the collisions, and methods that all reach that limit may still differ on the barrier. Tunnelling, other conformers and a weakly bound molecule's free gliding are left out, so the spread isn't the whole error. These are single steps on an ideal face, and not rates of growth.", "celsius": [150, 250, 350, 450], "gas_pressure_Pa": 10, "log10_collisions_with_a_site_per_second": [4.4, 4.4, 4.3, 4.3], "the_whole_molecule": {"vibrations": "calculated", "entropy_of_adsorption_J_per_mol_K_at_250_C_and_1_bar": -186, "desorption": {"log10_prefactor_per_second_at_250_C": 17.8, "arrhenius_activation_energy_eV_at_250_C": {"r²SCAN+rVV10": 1.31, "rev-vdW-DF2": 1.1, "optB88-vdW": 1.23}, "log10_rate_constant_per_second": {"r²SCAN+rVV10": [2.2, 5.2, 7.2, 8.7], "rev-vdW-DF2": [4.7, 7.2, 8.9, 10.1], "optB88-vdW": [3.2, 6.0, 7.9, 9.2], "spread": [2.5, 2.0, 1.7, 1.4]}}, "log10_share_of_sites_taken_if_it_did_not_react": {"r²SCAN+rVV10": [0.0, -0.9, -2.9, -4.4], "rev-vdW-DF2": [-0.5, -2.8, -4.6, -5.8], "optB88-vdW": [0.0, -1.7, -3.6, -4.9], "spread": [0.5, 1.9, 1.7, 1.4]}}, "reactions": [{"equation": "tBuCOOH → O₂CtBu* + H*, by O–H scission, with the H going to the face's N", "note": "No barrier was found on the path to its product. By r²SCAN+rVV10 at 350 °C its product mostly falls back, so its rate rests on the assumed further step, and would be higher if that is quicker.", "vibrations": "calculated"}]}, "run_times": ["placing of the adsorbate's starts, by geometry alone: 5 s on 4 vCPUs (AMD EPYC).", "relaxations with a learned potential, and not DFT, 2 runs (121 atoms): 1 to 20 s each on one shared H100.", "anneals by molecular dynamics, and relaxations with a learned potential, and not DFT, 2 runs (121 atoms): 23 to 44 s each on one shared H100.", "search for poses with the learned potential PET-MAD-S 1.6.0 and D3 (121 atoms): 2,498 s on 16 vCPUs (AMD EPYC).", "r²SCAN+rVV10 relaxation, with the learned potential PET-MAD choosing the steps, 11 runs (104 to 121 atoms): 157 to 1,213 s each on 16 vCPUs (AMD EPYC).", "r²SCAN+rVV10 single point, with a search for lower electronic states, 5 runs (104 to 121 atoms): 621 to 1,726 s each on 16 vCPUs (AMD EPYC).", "r²SCAN+rVV10 relaxation of a molecule in the DFT code, with the learned potential PET-MAD choosing the steps (17 atoms): 30 s on 8 vCPUs (AMD EPYC).", "r²SCAN+rVV10 single point of a molecule in the DFT code, with a search for lower electronic states (17 atoms): 34 s on 8 vCPUs (AMD EPYC).", "search for the step's paths with the learned potential PET-MAD and D3(BJ), 4 runs (121 atoms): 2,891 to 5,195 s each on 16 vCPUs (AMD EPYC).", "r²SCAN+rVV10 search for saddles and their ends in the DFT code, with the learned potential PET-MAD choosing the steps (121 atoms): 7,377 s on 16 vCPUs (AMD EPYC).", "rev-vdW-DF2 single point of a molecule in the DFT code, with a search for lower electronic states (17 atoms): 20 s on 8 vCPUs (AMD EPYC).", "optB88-vdW single point of a molecule in the DFT code, with a search for lower electronic states (17 atoms): 22 s on 8 vCPUs (AMD EPYC).", "RPBE single point of a molecule in the DFT code, with a search for lower electronic states (17 atoms): 13 s on 8 vCPUs (AMD EPYC).", "rev-vdW-DF2 single point, with a search for lower electronic states, 3 runs (104 to 121 atoms): 332 to 727 s each on 16 vCPUs (AMD EPYC).", "optB88-vdW single point, with a search for lower electronic states, 3 runs (104 to 121 atoms): 354 to 997 s each on 16 vCPUs (AMD EPYC).", "RPBE single point, with a search for lower electronic states, 3 runs (104 to 121 atoms): 362 to 704 s each on 16 vCPUs (AMD EPYC).", "r²SCAN+rVV10 force constants by finite differences in the DFT code, 5 runs (104 to 121 atoms): 401 to 5,438 s each on 16 vCPUs (AMD EPYC, Intel Xeon).", "r²SCAN+rVV10 force constants by finite differences in the DFT code (17 atoms): 604 s on 8 vCPUs (AMD EPYC)."]}